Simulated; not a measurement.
{"property": "capture of carriers at a defect's level", "host": "diamond", "formula": "C", "space_group": "Fd-3m", "defect": "Al on a site of C next to an interstitial C", "symbol": "Al_C–C_i", "level": "(+2/+1)", "series": ["Capture at the levels of Al_C–C_i in diamond", "Capture at the (+2/+1) level of Al_C in diamond, alone and with a neighbouring defect", "Capture at the (+2/+1) level of C_i in diamond, alone and with a neighbouring defect"], "method": "Every value is calculated by DFT, and not measured, in our plane-wave PAW DFT code. Each is under its method's name: the screened hybrid HSE06; DD-r²SCAN, which is r²SCAN with a share of 1/ε∞ = 0.173 of unscreened exact exchange; the middle-range hybrid HISS; or plain r²SCAN, whose gap is too narrow. The cell has 216 sites, on r²SCAN's lattice, with a shifted 2×2×2 k-mesh and smooth cutoffs centred on 390 eV (HSE06, DD-r²SCAN, HISS and r²SCAN). Each charge's start came from a search of many sites, shapes and spins in r²SCAN and HSE06, on an earlier build. HSE06 relaxed those starts. To find two states that a downhill path joins, one charge's structure is then given the other charge and relaxed. Each method relaxed both states at those spins, and followed each along the line through the minima, with closed shells kept unpolarised. Lower electronic states were searched for at both minima's structures, and not at the other points. The points take a looser SCF tolerance than the default, which moved a test's energy by under 0.2 meV. Where the carrier leaves its orbital on the defect, the difference of the two curves is extended as a straight line. Levels have Kumagai and Oba's correction (Phys. Rev. B 89, 195205), and count from that method's own band edges. Cross-sections follow Alkauskas, Yan and Van de Walle (Phys. Rev. B 90, 075202), on each method's anharmonic curves. All take HSE06's electron–phonon coupling with the bands within 26 meV of the edge, uncorrected for the cell's charge, and a point charge's Sommerfeld factor at HSE06's harmonic mean mass. That analysis is by our own code. There is no spin–orbit coupling, dispersion term, vibrational entropy or narrowing of the gap by vibrations.", "lab_check": {"result": "This kind missed most of the marks that were set before it was compared with measurements. Only its levels passed. The figures are HSE06's, mostly for Si, Ge and GaN, and no gate oxide or silicon nitride was checked.", "levels": "Passed in HSE06 and DD-r²SCAN, and missed in the other two. 55 of 57 were found, and missed by 0.13 eV on average (10% of the gap), and by up to 0.67. DD-r²SCAN's missed by 0.13, HISS's by 0.18 and r²SCAN's by 0.28. Differences within a host missed by 0.14 eV, which is 90% of their mean size, though those over 0.2 eV had the right sign in 93% of pairs. The only three in oxides (Ga₂O₃ and ZnO) were all about 0.4 eV too shallow (34 to 71% of their depth). HSE06's gaps of GaN and AlN are 8% too narrow, and the other hybrids' 5 to 16% too wide. Oxides' gaps may be further off.", "relaxation_energies": "Missed. 20 were too large by 0.17 eV on average (53% of the measured mean), as an offset and not a factor, and the other hybrids' were larger still. In GaN about 0.07 eV of that comes from how the measured ones are defined. Changes within a host were good to 28%, and those over 0.1 eV had the right sign in 96% of pairs. Ten phonon energies were 37% too low, largely as they leave out the ions beyond the cell.", "light": "Missed. All 16 energies were too low, by 0.45 eV on average (17%; DD-r²SCAN's missed by 12% and HISS's by 11%) and by up to 1.3 in ZnO, though changes over 0.2 eV within a host all had the right sign. Ten widths in GaN were within 11% on average, but their order was unreliable.", "cross_sections": "Missed badly. 30 of 44 got a value. The 16 that release under three times their relaxation energy were off by a median factor of 10, and by up to 10⁵. The other 14 were off by a median factor of about 6,000, and by up to 10¹⁰ or more, nearly all too low, as were all 7 at attractive centres.", "barriers": "Missed. The cross-sections' own had a value for only 11, which missed by 0.02 eV on average, or as much as their size. Of the 16 classical barriers on the curves, 8 were under 0.1 eV, and the rest were 0.12 to 2.3 eV. So a high barrier or a small cross-section here doesn't show that the real capture is slow."}, "known_error": "A random sample, of 69 levels of 25 defects, was repeated in HSE06 in a cell about twice as large, at one k-point. In gaps over 2 eV the levels moved by 0.3% of the gap on average, the relaxation energies by 1.5% of their mean and the barriers by 5% of theirs. In narrower gaps those were 1.3%, 7% and 27%, the last mostly in a few cases. Cross-sections typically moved under twofold, but at worst by over 10⁵ (in Ge). By the later, fuller set of those repeats, about one in nine distances between the minima, and one in seven Huang–Rhys factors, moved by 10% or more. Searching 26 crossings in all coordinates changed their barriers by about 20% of their mean, and lowered 5 by over 0.1 eV. In a small cell, VASP's HSE06 repeated 172 sums of the two relaxation energies to 0.3% of their mean in the wider gaps, and to 0.5% in the narrower. In one more it ended in another electronic state, and was 55% higher. A barrier that rests on an extended curve is rough. Searching 61 defects again, with three times the random moves, found a lower state at 7 of their 183 stable charges (4%).", "definitions": "Q is the mass-weighted distance along the straight line from the higher charge's minimum (x = 0) to the lower's (x = 1). A charge's relaxation energy is its energy at the other's structure above its own minimum. Its phonon energy is from the cell's curvature along Q about that minimum, and its Huang–Rhys factor counts the phonons in its relaxation. A barrier on the curves is the least classical energy at which the two states meet, with the carrier at its band's edge. Tunnelling or a crossing off the line can make a real activation energy far lower, and a repulsive centre's field adds to it. Marcus's is (released − λ)²/4λ, for the mean relaxation energy λ, where the two are within twofold. A capture is inverted if it releases more than the final charge's relaxation energy. Light's energies are vertical ones, between the level and that band's edge. They're given where they lie in the gap and both charges keep the carrier on the defect, and don't show that it glows. A width is at half height, for a Gaussian. It takes one vibration along the line for all those in the cell, and so is narrower than they would give wherever soft and stiff ones both take part. A cross-section is for direct capture by many phonons alone, into one final structure, and is the coefficient over √(3kT/m), with the density-of-states mass. It leaves out capture through excited or hydrogen-like states, other vibrations, Auger capture and light, so a real one can be far larger. The carrier is taken to be in its band, though many oxides trap holes by themselves. A host's atom between the sites, with an empty site beside it, has sometimes just swung aside by about 1 Å, with its bonds whole. A small v is a vacancy.", "notes_with_values_in_HSE06_unless_they_name_another_method": ["Some of these results are doubtful; see the notes after them."], "band_gap_eV": {"HSE06": 5.29, "DD-r²SCAN": 5.59, "HISS": 6.02, "r²SCAN": 4.36}, "level_above_valence_band_eV": {"HSE06": 1.34, "DD-r²SCAN": 1.55, "HISS": 1.67, "r²SCAN": 0.95}, "distance_between_the_minima_u½Å": {"HSE06": 1.02, "DD-r²SCAN": 1.01, "HISS": 1.07, "r²SCAN": 0.96}, "longest_move_of_an_atom_Å": {"HSE06": 0.14, "DD-r²SCAN": 0.14, "HISS": 0.15, "r²SCAN": 0.13}, "states": [{"charge": 2, "net_spin_μB": 1, "structure_in_HSE06": "One Al lies between the sites, with 10 C at 1.70 to 2.09 Å. Of the host's other atoms, these have drawn apart: C–C from 1.54 to 2.28 Å.", "relaxation_energy_eV": {"HSE06": 0.41, "DD-r²SCAN": 0.42, "HISS": 0.46, "r²SCAN": 0.38}, "phonon_energy_meV": {"HSE06": 59, "DD-r²SCAN": 61, "HISS": 60, "r²SCAN": 60}, "Huang_Rhys_factor": {"HSE06": 6.9, "DD-r²SCAN": 7.0, "HISS": 7.6, "r²SCAN": 6.3}}, {"charge": 1, "net_spin_μB": 0, "structure_in_HSE06": "One Al lies between the sites, with 10 C at 1.67 to 2.20 Å. Of the host's other atoms, these have drawn apart: C–C from 1.54 to 2.49 Å.", "relaxation_energy_eV": {"HSE06": 0.49, "DD-r²SCAN": 0.51, "HISS": 0.57, "r²SCAN": 0.44}, "phonon_energy_meV": {"HSE06": 62, "DD-r²SCAN": 64, "HISS": 63, "r²SCAN": 63}, "Huang_Rhys_factor": {"HSE06": 8.0, "DD-r²SCAN": 8.0, "HISS": 9.0, "r²SCAN": 7.0}}], "electron_capture": {"reaction": "Al_C–C_i(+2) + e⁻ → Al_C–C_i(+1)", "centre": "attractive", "energy_released_eV": {"HSE06": 3.96, "DD-r²SCAN": 4.03, "HISS": 4.35, "r²SCAN": 3.41}, "barrier_rests_on_an_extended_curve_in": "HSE06, DD-r²SCAN, HISS and r²SCAN", "barrier_on_the_curves_eV": {"HSE06": "over 1.3", "DD-r²SCAN": "over 1.3", "HISS": "over 2.5", "r²SCAN": "over 1.3"}, "Marcus's_barrier_eV": {"HSE06": "over 2.5", "DD-r²SCAN": "over 2.5", "HISS": "over 2.5", "r²SCAN": "over 2.5"}, "emitted_light_eV": {"HSE06": 3.46, "DD-r²SCAN": 3.53, "HISS": 3.78, "r²SCAN": 2.97}, "its_width_at_0_K_eV": {"HSE06": 0.43, "DD-r²SCAN": 0.44, "HISS": 0.47, "r²SCAN": 0.4}, "absorbed_light_that_frees_the_carrier_eV": {"HSE06": 4.37, "DD-r²SCAN": 4.46, "HISS": 4.81, "r²SCAN": 3.79}, "doubts_on_the_cross_section": "An attractive centre often captures much faster through its hydrogen-like states.", "direct_multiphonon_cross_section_at_300_K_cm²": {"HISS": "under 1e-24"}, "in_HSE06": {"coupling_eV_per_u½Å": 0.038, "coupling_taken_at": "Al_C–C_i(+1)", "Sommerfeld_factor_at_300_K": 34.0}}, "hole_capture": {"reaction": "Al_C–C_i(+1) + h⁺ → Al_C–C_i(+2)", "centre": "repulsive", "energy_released_eV": {"HSE06": 1.34, "DD-r²SCAN": 1.55, "HISS": 1.67, "r²SCAN": 0.95}, "barrier_on_the_curves_eV": {"HISS": "over 2.5"}, "Marcus's_barrier_eV": {"HSE06": 0.43, "DD-r²SCAN": 0.63, "HISS": 0.65, "r²SCAN": 0.18}, "emitted_light_eV": {"HSE06": 0.93, "DD-r²SCAN": 1.13, "HISS": 1.21, "r²SCAN": 0.57}, "its_width_at_0_K_eV": {"HSE06": 0.33, "DD-r²SCAN": 0.35, "HISS": 0.35, "r²SCAN": 0.33}, "absorbed_light_that_frees_the_carrier_eV": {"HSE06": 1.83, "DD-r²SCAN": 2.06, "HISS": 2.23, "r²SCAN": 1.39}, "doubts_on_the_cross_section": "In HSE06 the capture releases over three times its relaxation energy, where one vibration gives far too little, and other routes usually take over.", "direct_multiphonon_cross_section_at_300_K_cm²": {"HSE06": 3.2e-24, "DD-r²SCAN": "under 1e-24", "HISS": "under 1e-24", "r²SCAN": 1.1e-20}, "in_HSE06": {"coupling_eV_per_u½Å": 0.026, "coupling_taken_at": "Al_C–C_i(+2)", "Sommerfeld_factor_at_300_K": 0.00097, "coefficient_at_300_K_cm³_per_s": 4.8e-17, "cross_section_cm²": {"150 K": "under 1e-24", "450 K": 3.1e-23}, "its_activation_energy_near_300_K_eV": 0.13}}, "agreement_between_methods": {"the_level_lies": {"in the gap's lower half": "HSE06, DD-r²SCAN, HISS and r²SCAN"}, "the_electron's_capture_is": {"inverted": "HSE06, DD-r²SCAN, HISS and r²SCAN"}, "the_hole's_capture_is": {"inverted": "HSE06, DD-r²SCAN, HISS and r²SCAN"}, "range_of_λ_among_the_hybrids_as_percent_of_its_mean": 13}, "atoms_in_HSE06": {"orbital_that_takes_the_carrier": "By Löwdin's projections at x = 0.5 and one k-point, which can make like atoms differ, it has 41% on C1 (mostly p) and 28% on C3 (mostly p), and 2% on the half of the atoms that is furthest from the defect.", "bonds_and_near_distances_that_change_most_Å_from_+2_to_+1": ["C1–C3 2.28 → 2.49", "C10–Al1 2.093 → 2.204", "C3–Al1 1.787 → 1.727", "C4–Al1 1.796 → 1.852", "C5–Al1 1.796 → 1.852", "C3–C2 1.571 → 1.526", "C7–C1 1.565 → 1.523"], "columns": "atom | place at x = 0, in Å from the defect's middle | move to x = 1, in Å | moments at x = 0 and 1, in μB", "nearest_atoms": ["Al1 | 0.00 0.00 0.00 | -0.04 -0.04 0.13 | 0.06 0.00", "C1 | -1.14 -1.14 0.53 | -0.06 -0.06 -0.08 | 0.33 0.00", "C2 | 1.09 1.09 0.80 | 0.02 0.02 0.02 | 0.03 0.00", "C3 | 0.21 0.21 1.76 | 0.07 0.07 0.03 | 0.24 0.00", "C4 | -0.92 0.96 -1.21 | 0.02 -0.02 0.02 | 0.01 0.00", "C5 | 0.96 -0.92 -1.21 | -0.02 0.02 0.02 | 0.01 0.00", "C6 | -0.03 -1.90 -0.28 | -0.04 -0.01 -0.02 | 0.02 0.00", "C7 | -1.90 -0.03 -0.28 | -0.01 -0.04 -0.02 | 0.02 0.00", "C8 | 1.93 0.06 -0.22 | -0.02 0.01 0.01 | 0.01 0.00", "C9 | 0.06 1.93 -0.22 | 0.01 -0.02 0.01 | 0.01 0.00", "C10 | 0.03 0.03 -2.09 | 0.00 0.00 0.02 | 0.00 0.00"]}, "curves_in_HSE06": {"columns": "x | Q in u½Å | the cell's energy in eV above its own minimum, of Al_C–C_i(+2) | of Al_C–C_i(+1). Brackets mark a point that the curve leaves out, as one charge's electrons are changing their state there or before it, and a dash one that wasn't obtained.", "points": ["-2.42 | -2.48 | (2.396) | (4.779)", "-1.74 | -1.78 | 1.382 | (3.509)", "-1.15 | -1.18 | 0.606 | 2.258", "-0.57 | -0.59 | 0.148 | 1.226", "0.00 | 0.00 | 0.000 | 0.493", "0.25 | 0.26 | 0.027 | 0.276", "0.50 | 0.51 | 0.106 | 0.122", "0.75 | 0.77 | 0.234 | 0.030", "1.00 | 1.02 | 0.409 | 0.000", "1.54 | 1.57 | 0.929 | 0.136", "2.13 | 2.18 | 1.715 | 0.592", "2.75 | 2.82 | 2.748 | 1.393", "3.41 | 3.49 | 4.082 | 2.595"]}, "host_crystal": {"primitive_cell_Å": ["0.0000 1.7799 -1.7799", "-1.7799 -1.7799 0.0000", "0.0000 1.7799 1.7799"], "supercell_matrix": [[-3, 0, 3], [-3, 0, -3], [-3, -6, -3]], "nearest_image_Å": 10.7, "means_over_directions_in_r²SCAN": {"optical_permittivity": 5.78, "static_permittivity": 5.78}, "masses_of_one_band_and_valley_in_HSE06": {"electron": {"density_of_states": 0.48, "harmonic_mean": 0.37}, "hole": {"density_of_states": 0.61, "harmonic_mean": 0.33}}}, "notes_on_the_results": {"notes_with_values_in_HSE06_unless_they_name_another_method": ["In Al_C–C_i(+2), Al has left its site.", "In Al_C–C_i(+1), Al has left its site.", "Al_C–C_i(+1) is never the lowest charge if another defect of the same atoms counts at +2 (a negative U), by at least 0.15 eV: +2 and 0 are equal at 1.19 eV from the valence band's edge.", "In HISS the bound on the hole's barrier holds only on this straight line. Two parabolas with the mean relaxation energy would cross at under half that height, so a bent path may be far lower."]}, "run_times": ["HSE06 relaxation and search for lower electronic states in our DFT code, 3 runs (217 atoms): 24 to 27 s each on one H100.", "HSE06 in our DFT code: both charges' relaxations, the points of both curves, and the searches for lower electronic states (217 atoms): 218 s on one H100.", "HSE06 relaxation of the perfect supercell, and band edges in the primitive cell, in our DFT code (216 atoms): 9 s on one H200.", "HSE06 electron–phonon couplings with the band edges in our DFT code (217 atoms): 123 s on one H100.", "DD-r²SCAN in our DFT code: both charges' relaxations, the points of both curves, and the searches for lower electronic states (217 atoms): 187 s on one H100.", "DD-r²SCAN relaxation of the perfect supercell, and band edges in the primitive cell, in our DFT code (216 atoms): 15 s on one H200.", "HISS in our DFT code: both charges' relaxations, the points of both curves, and the searches for lower electronic states (217 atoms): 212 s on one H100.", "HISS relaxation of the perfect supercell, and band edges in the primitive cell, in our DFT code (216 atoms): 27 s on one H200.", "r²SCAN in our DFT code: both charges' relaxations, the points of both curves, and the searches for lower electronic states (217 atoms): 804 s on 32 vCPUs (Intel Xeon 6975P-C).", "r²SCAN relaxation of the perfect supercell, and band edges in the primitive cell, in our DFT code (216 atoms): 27 s on 32 vCPUs (Intel Xeon)."]}